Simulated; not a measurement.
{"formula": "GaCrV3Se8", "space_group": "R3m", "property": "band gap and magnetic moments under pressure", "method": {"name": "r²SCAN, from cells of slightly less and more volume with the shape and atoms relaxed, at 0 K", "program": "dft", "known_error": "In our tests of r²SCAN on nine mostly stiff crystals without moments, the gap's dE/d ln V was on average 1.0 eV from the measured one and its dE/dP 7 meV per GPa, though a soft crystal's error per GPa can be many times that, and those tests say nothing of a magnet's slopes."}, "notes": ["The remaining notes are on the crystal's structure and ground state.", "r²SCAN can choose the wrong magnetic order, or give one to a crystal that really has none."], "caution": "Some of these results are doubtful; see the notes after them.", "structure": {"cell": {"a": 7.292, "c": 18.063}, "sites": [["Ga", "3a", 0, 0, 0], ["Cr", "3a", 0, 0, 0.3761], ["V", "9b", 0.1896, 0.8104, 0.2012], ["Se", "3a", 0, 0, 0.1347], ["Se", "3a", 0, 0, 0.6253], ["Se", "9b", 0.1641, 0.8359, 0.4531], ["Se", "9b", 0.178, 0.822, 0.9501]], "relaxed_in": "r²SCAN", "starting_structure": "a calculated one from the Alexandria database"}, "values": {"gap_slope_with_pressure_meV_per_GPa": -44.7, "gap_slope_with_log_volume_eV": 2.69, "least_direct_gap_slope_with_log_volume_eV": 0.14, "log_moment_slope_with_log_volume": 0.34, "hydrostatic_bulk_modulus_GPa": 60.2}, "ground_state": {"method": "r²SCAN", "program": "dft", "energy_above_hull_meV_per_atom": 0, "band_gap_eV": 0.12, "magnetic_order": "ferromagnetic"}, "notes_on_the_results": {"notes": ["With 1% less and more volume (steps of 0.01 in ln V), and the shape and atoms relaxed, in the same magnetic order, the pressure changes by +0.62 and −0.59 GPa, which is a bulk modulus of 60.2 GPa. Each 1% of volume changes a by 0.34% and c by 0.32%.", "The r²SCAN gap changes by −28 meV when squeezed and by +26 meV when stretched, so dE/d ln V is 2.69 eV and dE/dP is −44.7 meV per GPa.", "The least direct gap changes by −1 meV when squeezed and by +1 meV when stretched, so its dE/d ln V is 0.14 eV and its dE/dP is −2.2 meV per GPa.", "The integral of the spin density's size, which is 0.83 μB per atom, changes by −0.34% when squeezed and by +0.34% when stretched, so d ln m/d ln V is 0.34. The net moment changes by −0.002 and +0.001 μB per formula unit.", "A slope of under 1 eV in the volume is within the method's error, so even its sign is unsure.", "The remaining notes are on the crystal's structure and ground state.", "Calculated moments can open a gap as narrow as this crystal's in one that is really a metal, as r²SCAN's do in TaSe₂, though a real gap may also be wider."]}, "run_times": {"this_property": ["r²SCAN relaxation in a fixed cell, 5 runs (13 atoms, 5×5×5 k-mesh, spin-polarised): from 20 s (1 step) to 66 s (5 steps) on 16 vCPUs (AMD EPYC), summing to 3.4 min.", "r²SCAN single point with band energies, 3 runs (13 atoms, 5×5×5 k-mesh, bands at 63 k-points, spin-polarised): 32 to 40 s each on 16 vCPUs (AMD EPYC), summing to 1.8 min.", "Together these used 82 vCPU-minutes."]}}